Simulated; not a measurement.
{"formula": "WMo3Te2Se6", "space_group": "P-6m2", "property": "effective masses", "method": {"name": "r²SCAN+rVV10 without spin–orbit coupling or phonons, as the bare bands' conductivity masses, averaged over each edge's carriers at 300 K", "program": "The DFT code and BoltzTraP2 26.3.1", "known_error": "In our tests against HSE06 with spin–orbit coupling, r²SCAN's mean masses were 8% off for the electrons of 12 semiconductors and 13% off for the holes of nine, which were mostly too light."}, "notes": ["A carrier's mass is the harmonic mean over directions.", "The distance to the next band is the least at one k-point, among the states within 0.1 eV of the edge.", "Spin–orbit coupling on its heavy atoms can change the masses markedly.", "Values are capped at 50 mₑ. A heavier mass is only rough, and the interpolation's noise can make it far too light.", "The remaining notes are on the crystal's structure and ground state.", "Without spin–orbit coupling, a narrow gap in r²SCAN+rVV10 of a compound of Sb, Te, Hg or Tl can be too wide as well as too narrow.", "With spin–orbit coupling a gap in r²SCAN+rVV10 is usually too narrow, so it needn't be nearer the real one than the gap without."], "caution": "The crystal's structure or ground state is in some doubt; see the notes after the results.", "structure": {"cell": {"a": 3.362, "c": 26.747}, "sites": [["W", "1a", 0, 0, 0], ["Mo", "1b", 0, 0, 0.5], ["Mo", "2h", "1/3", "2/3", 0.2572], ["Te", "2h", "1/3", "2/3", 0.07], ["Se", "2g", 0, 0, 0.1959], ["Se", "2g", 0, 0, 0.3184], ["Se", "2h", "1/3", "2/3", 0.4387]], "relaxed_in": "r²SCAN+rVV10", "starting_structure": "a calculated one from the Alexandria database"}, "values": {"electron_mass_mₑ": 0.78, "electron_masses_by_direction_mₑ": {"in the ab plane": 0.52, "along c": "over 50"}, "electron_density_of_states_mass_mₑ": 2.7, "effective_density_of_conduction_states_at_300_K_per_cm3": 1.1e+20, "conduction_bottom_at": "K", "distance_to_the_next_conduction_band_eV": 0.0, "hole_mass_mₑ": 0.91, "hole_masses_by_direction_mₑ": {"in the ab plane": 0.61, "along c": "over 50"}, "hole_density_of_states_mass_mₑ": 1.7, "effective_density_of_valence_states_at_300_K_per_cm3": 5.6e+19, "valence_top_at": "K", "distance_to_the_next_valence_band_eV": 0.72}, "ground_state": {"method": "r²SCAN+rVV10", "program": "dft", "energy_above_hull_meV_per_atom": 44, "magnetic_order": "none"}, "notes_on_the_results": {"notes": ["Electrons, whose edge lies at K: 0.52 mₑ in the ab plane and 110 along c, with a harmonic mean of 0.78. Their density-of-states mass, with all bands and valleys, is 2.71 mₑ. Three bands meet at the edge, to within 5 meV.", "Holes, whose edge lies at K: 0.61 mₑ in the ab plane and 7800 along c, with a harmonic mean of 0.91. Their density-of-states mass, with all bands and valleys, is 1.71 mₑ. At the edge's own wavevector, the next band lies 0.74 eV lower. Among the states within 0.1 eV of the edge, that vertical distance falls to about 0.72 eV.", "The remaining notes are on the crystal's structure and ground state.", "Another structure of this formula, one from the Materials Project in space group P-6m2 too but with its atoms arranged differently, lies 20 meV per atom below the crystal."]}, "run_times": {"this_property": ["r²SCAN+rVV10 single point with band energies, 5 runs (12 atoms, 162 k-points): from 11 s (bands at 38 k-points) to 45 s (bands at 320 k-points) on 16 vCPUs (AMD EPYC), summing to 2.3 min.", "r²SCAN+rVV10 single point with band energies (12 atoms, 162 k-points, bands at 2 k-points): 20 s on 4 vCPUs (AMD EPYC).", "BoltzTraP2, band interpolation and Boltzmann transport (12 atoms, 6 bands, 204 irreducible k-points): 7 s on 4 vCPUs (AMD EPYC).", "Together these used 38 vCPU-minutes."]}}